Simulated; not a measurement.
{"formula": "SrB2O4", "space_group": "Pbcn", "property": "Seebeck coefficient against doping and temperature", "of": {"carriers": "holes"}, "method": {"name": "Boltzmann equation at a constant relaxation time, on r²SCAN's bands with spin–orbit coupling", "program": "The DFT code and BoltzTraP2 26.3.1", "known_error": "In our only tests with gaps over 1 eV in r²SCAN, on three oxides and TiCoSb, whose gaps reach 2.2 eV, it fell short of all 14 measured coefficients, typically by a third. Our checks add no k-points between the lines that a note describes, so a value can occasionally be off by several times what they show, above all where many bands cross near an edge, as in a supercell."}, "notes": ["Each mass is that of one parabolic band with as many holes and the same conductivity or Seebeck coefficient.", "The values without an axis are for grains of all orientations side by side.", "While one sign of carrier conducts, the coefficient depends on how the relaxation time changes with energy, and not on its length. The second set of values has scattering in proportion to the density of states, which in doped crystals missed measurements by more, nearly always falling short, and sometimes had the wrong sign.", "Doping only moves the Fermi level in the static crystal's bands, which is crude at 10²¹ per cm³. Phonon drag and polarons are left out, and whether the crystal can be so doped or so heated isn't calculated.", "The remaining notes are on the crystal's structure and ground state.", "A real form can lie above another if it is made at high pressure or temperature. DFT can also misrank two forms, as r²SCAN puts rutile above anatase, and hcp Co above bcc.", "The gap in r²SCAN is typically 20 to 30% too narrow, by our tests."], "caution": "Some of these results are doubtful; see the notes after them.", "values": {"net_doping_per_cm3": [1e+18, 1e+19, 1e+20, 1e+21], "seebeck_coefficient_microvolt_per_K": {"300 K": [704, 506, 310, 133], "600 K": [786, 588, 390, 197], "900 K": [828, 629, 431, 234]}, "seebeck_coefficient_with_scattering_by_density_of_states_microvolt_per_K": {"300 K": [647, 449, 255, 90], "600 K": [736, 538, 341, 150], "900 K": [784, 585, 387, 192]}, "seebeck_coefficient_by_axis_microvolt_per_K": {"a": {"300 K": [647, 448, 252, 80], "600 K": [781, 583, 387, 216], "900 K": [865, 667, 470, null]}, "b": {"300 K": [718, 519, 323, 140], "600 K": [786, 588, 389, 193], "900 K": [819, 621, 422, 224]}, "c": {"300 K": [705, 507, 311, 132], "600 K": [794, 595, 398, 206], "900 K": [836, 638, 440, 244]}}, "conductivity_over_relaxation_time_1e18_per_ohm_m_s": {"300 K": [0.0084, 0.084, 0.82, 7.1], "600 K": [0.0061, 0.061, 0.61, 5.6], "900 K": [0.0046, 0.045, 0.45, 4.2]}, "conductivity_over_relaxation_time_by_axis_1e18_per_ohm_m_s": {"a": {"300 K": [0.0044, 0.044, 0.41, 2.3], "600 K": [0.0024, 0.023, 0.23, 1.9], "900 K": [0.0019, 0.019, 0.19, null]}, "b": {"300 K": [0.018, 0.18, 1.8, 17], "600 K": [0.014, 0.14, 1.4, 13], "900 K": [0.01, 0.1, 1.0, 9.5]}, "c": {"300 K": [0.0026, 0.026, 0.25, 2.2], "600 K": [0.0019, 0.019, 0.19, 1.8], "900 K": [0.0015, 0.015, 0.15, 1.4]}}, "fermi_level_below_the_valence_band_top_eV": {"300 K": [-0.15, -0.09, -0.03, 0.05], "600 K": [-0.36, -0.24, -0.12, 0.01], "900 K": [-0.6, -0.42, -0.24, -0.05]}, "conductivity_mass_in_electron_masses": {"300 K": [3.4, 3.4, 3.4, 3.9], "600 K": [4.6, 4.6, 4.6, 5.1], "900 K": [6.2, 6.2, 6.2, 6.7]}, "seebeck_mass_in_electron_masses": {"300 K": [5.1, 5.1, 5.1, 5.1], "600 K": [4.8, 4.8, 4.8, 4.7], "900 K": [4.4, 4.4, 4.4, 4.3]}, "highest_power_factor_over_relaxation_time_1e10_W_per_m_K2_s": {"300 K": 13, "600 K": 22, "900 K": 23}, "doping_at_that_power_factor_per_cm3": {"300 K": 7e+20, "600 K": 1e+21, "900 K": 1e+21}, "seebeck_coefficient_at_that_power_factor_microvolt_per_K": {"300 K": 159, "600 K": 197, "900 K": 234}, "gap_of_these_bands_eV": 5.64}, "structure": {"cell": {"a": 12.033, "b": 4.343, "c": 6.583}, "sites": [["Sr", "4c", 0, 0.2382, 0.25], ["B", "8d", 0.1943, 0.3305, 0.6262], ["O", "8d", 0.091, 0.2364, 0.5944], ["O", "8d", 0.2112, 0.3503, 0.1471]], "relaxed_in": "r²SCAN", "starting_structure": "a measured one from the Crystallography Open Database"}, "ground_state": {"method": "r²SCAN", "program": "dft", "energy_above_hull_meV_per_atom": 7, "magnetic_order": "none"}, "notes_on_the_results": {"notes": ["The bands have a gap of 5.64 eV, against a gap of 5.64 eV without spin–orbit coupling.", "The sums count the calculated bands' states within 1.2 eV of the band edges, with BoltzTraP2's limit on the Fermi function's argument (fd._FD_XMAX) set to 60. For the second set, our script finds the mean squared velocity at each energy in bins of 0.005 meV, on up to eight randomly shifted k-meshes.", "BoltzTraP2 interpolated the bands from 294 k-points that symmetry leaves distinct, and misses further points near the edges by about 2 meV. The crystal's lattice planes lie up to 12.0 Å apart, so each k-point near a band edge was put on a line of 12 across the zone, at right angles to those planes. As a check, the sums were repeated with lines of half as many, and with a Fourier series that is smoother from one line to the next, each time with other random shifts. That changes the given tables of Seebeck coefficients and conductivities by 5% or less, with a coefficient's size taken as at least 86 μV/K and at most 500. Any that it changes by over 5%, or doesn't give, is null, as is an axis's coefficient wherever its conductivity is. So is any mass or power factor that rests on one, or itself changes by over 10%, or whose best doping isn't settled.", "The highest power factor is sought among the dopings of 10¹⁷ to 10²¹ per cm³ that give the coefficient the carriers' own sign, and leave the Fermi level within 0.5 eV of the gap. At 600 and 900 K it is still rising at one of those limits.", "The remaining notes are on the crystal's structure and ground state.", "The crystal lies 7 meV per atom above another structure of this formula, one built by analogy with a form of SrB₂S₄, in space group P2_1/c."]}, "run_times": {"this_property": ["r²SCAN+SOC single point with band energies, 4 runs (28 atoms, 24 k-points): from 23 s (bands at 32 k-points) to 3.8 min (bands at 178 k-points) on 16 vCPUs, summing to 6.0 min.", "BoltzTraP2, band interpolation and Boltzmann transport, 3 runs (28 atoms, 18 bands): from 26 s (204 irreducible k-points) to 29 s (294 irreducible k-points) on 4 vCPUs (AMD EPYC), summing to 82 s.", "Together these used 1.7 vCPU-hours."]}}